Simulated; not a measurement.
{"formula": "NaGe2VO6", "space_group": "C2/c", "property": "effective masses", "method": {"name": "r²SCAN+U without spin–orbit coupling or phonons, as the bare bands' conductivity masses, averaged over each edge's carriers at 300 K", "program": "The DFT code and BoltzTraP2 26.3.1"}, "notes": ["A carrier's mass is the harmonic mean over directions.", "The distance to the next band is the least at one k-point, among the states within 0.1 eV of the edge.", "The moments are held in their order, which a real crystal may have lost at 300 K. Another order, even of nearly the same energy, can halve or double a heavy mass.", "These masses can depend strongly on the U, and with the same U two codes differed by a quarter in one of our tests. Real carriers in such a crystal may hop as small polarons, which are left out.", "Coordinates of k are in the reciprocal axes of the conventional cell.", "The remaining notes are on the crystal's structure and ground state.", "In our tests on oxides, the gap in r²SCAN with a U missed measured ones by 0.5 eV on average, and was about as often too wide as too narrow.", "r²SCAN+U can choose the wrong magnetic order, or give one to a crystal that really has none."], "caution": "Some of these results are doubtful; see the notes after them.", "structure": {"cell": {"a": 9.982, "b": 8.795, "c": 5.477, "beta": 105.53}, "sites": [["Na", "4e", 0, 0.1911, 0.25], ["Ge", "8f", 0.2119, 0.0965, 0.7672], ["V", "4e", 0, 0.5914, 0.25], ["O", "8f", 0.1069, 0.4147, 0.1357], ["O", "8f", 0.1352, 0.2704, 0.6731], ["O", "8f", 0.1403, 0.0231, 1.004]], "relaxed_in": "r²SCAN+U (U = 1 eV on V)", "starting_structure": "a measured one from the Crystallography Open Database"}, "values": {"electron_mass_mₑ": 16, "electron_masses_by_direction_mₑ": {"at 3° from [10−1]": 12, "at 22° from the normal to the ab plane": 18, "along b": 22}, "electron_density_of_states_mass_mₑ": 10, "effective_density_of_conduction_states_at_300_K_per_cm3": 8.3e+20, "conduction_bottom_at": "zone-boundary point k = (1, 0, 0)", "distance_to_the_next_conduction_band_of_its_spin_eV": 0.83, "hole_mass_mₑ": 23, "hole_masses_by_direction_mₑ": {"at 5° from [10−1]": 16, "along b": 27, "at 28° from [101]": 31}, "hole_density_of_states_mass_mₑ": 20, "effective_density_of_valence_states_at_300_K_per_cm3": 2.3e+21, "valence_top_at": "zone-boundary point k = (1, 0, 0)", "distance_to_the_next_valence_band_of_its_spin_eV": 0.02}, "ground_state": {"method": "r²SCAN+U", "program": "dft", "energy_above_hull_meV_per_atom": 0, "magnetic_order": "antiferromagnetic"}, "notes_on_the_results": {"notes": ["The gap of these bands, 1.75 eV, is well under HSE06's, 3.36, but HSE06 can overstate the gaps of such compounds, so either may be the nearer."], "on_the_method": {"known_error": "We have no test on magnets or on bands as narrow as its electrons' and holes', whose masses depend strongly on the functional and the U, and whose real carriers often hop as small polarons."}}, "run_times": {"this_property": ["r²SCAN+U single point with band energies, 4 runs (20 atoms, 180 k-points, spin-polarised): from 39 s (bands at 84 k-points) to 73 s (bands at 320 k-points) on 16 vCPUs (AMD EPYC), summing to 3.7 min.", "BoltzTraP2, band interpolation and Boltzmann transport (20 atoms, 6 bands, 138 irreducible k-points): 7 s on 4 vCPUs (AMD EPYC).", "Together these used 60 vCPU-minutes."]}}